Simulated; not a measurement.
{"formula": "Nb5Ge2Sb", "space_group": "I4/mcm", "property": "relaxed structure and formation energy", "method": {"name": "r²SCAN", "program": "dft", "known_error": "On alloys and other crystals with few anions or none in our tests, it missed measured formation enthalpies by 0.05 eV per atom and volumes by 1.5% on average. Its competing phases and elements may have used any of our builds. Put on one zero, their energies agreed within 0.13 meV per atom in nine of ten, but about one magnetic run in fifty ended in another state."}, "notes": ["A learned potential took the relaxation's first steps, and DFT finished it. No distortion of lower symmetry was looked for, except any that an order of spins or orbitals brings, so the crystal may be unstable against one.", "The values with spin–orbit coupling rest on a further run, with no atom moved. All the others leave it out.", "The hull is built from a list of measured and predicted phases of these elements, in the same method. Most of those were relaxed by a learned potential and then loosely by DFT, which in a few left the potential's cell as it was.", "In our tests the cohesive energies of 22 transition metals missed by 0.4 eV per atom on average, and a compound carries its elements' errors in proportion.", "The states at the Fermi level are averaged over about 0.1 eV.", "A label such as Nb1 counts that element's sites, in the structure's order.", "The formation energy is relative to bcc Nb, diamond Ge and rhombohedral Sb.", "Our list of phases has no other structure of this formula, so none was compared."], "values": {"formation_energy_eV_per_atom": -0.464, "energy_above_hull_meV_per_atom": 28, "cohesive_energy_eV_per_atom": 5.77, "band_gap_eV": 0.0, "states_at_fermi_level_per_eV_per_atom": 0.52, "unenhanced_sommerfeld_coefficient_mJ_per_K2_per_mol_of_atoms": 1.22, "density_g_per_cm3": 8.63, "volume_Å3_per_atom": 17.6, "magnetic_order": "none", "formation_energy_with_spin_orbit_eV_per_atom": -0.465, "band_gap_with_spin_orbit_eV": 0.0, "states_at_fermi_level_with_spin_orbit_per_eV_per_atom": 0.52, "dimensions_of_bonding": 3, "is_polar": false, "nearest_neighbours_Å": {"Nb–Ge": 2.64, "Nb–Sb": 2.85}, "neighbours": {"Nb1": "4 Ge at 2.64 Å, 2 Sb at 3.03 Å and 8 Nb at 3.12 Å", "Nb2": "3 Ge (1 at 2.66 and 2 at 2.70 Å), 2 Sb at 2.85 Å and 6 Nb at 3.05 to 3.30 Å", "Ge": "8 Nb (2 at 2.64, 2 at 2.66 and 4 at 2.70 Å) and 1 Ge at 2.64 Å", "Sb": "10 Nb (8 at 2.85 and 2 at 3.03 Å)"}, "lowest_mixture_of_other_formulas": [{"formula": "Nb5Ge3", "space_group": "I4/mcm", "share_of_atoms": 0.667, "formation_energy_eV_per_atom": -0.555, "structure_is_from": "Alexandria"}, {"formula": "Nb5Sb4", "space_group": "I4/m", "share_of_atoms": 0.214, "formation_energy_eV_per_atom": -0.367, "structure_is_from": "the Materials Project"}, {"formula": "Nb3Sb", "space_group": "Pm-3n", "share_of_atoms": 0.119, "formation_energy_eV_per_atom": -0.364, "structure_is_from": "the Materials Project"}], "energy_above_that_mixture_meV_per_atom": 28}, "structure": {"cell": {"a": 6.812, "c": 12.137}, "sites": [["Nb", "4c", 0, 0, 0], ["Nb", "16l", 0.1588, 0.6588, 0.1472], ["Ge", "8h", 0.3628, 0.8628, 0], ["Sb", "4a", 0, 0, 0.25]], "relaxed_in": "r²SCAN", "before_relaxation": {"source": "a calculated one from the Alexandria database", "space_group": "I4/mcm", "cell": {"a": 6.857, "c": 12.184}, "sites": [["Nb", "4c", 0, 0, 0], ["Nb", "16l", 0.1575, 0.6575, 0.1473], ["Ge", "8h", 0.3618, 0.8618, 0], ["Sb", "4a", 0, 0, 0.25]]}}, "notes_on_the_results": {"notes": ["No lower state came from starting with parallel or opposed spins."]}, "run_times": {"relaxation_and_ground_state": ["The learned potential PET-MAD, first guess at the structure, which DFT may not use (16 atoms): 8 s on 4 vCPUs (AMD EPYC).", "r²SCAN single point, 8 runs (16 atoms): from 11 s (5×5×5 k-mesh, light settings) to 32 s (5×5×5 k-mesh, spin-polarised, light settings) on 4 vCPUs (Intel Xeon), summing to 3.0 min.", "r²SCAN single point, 3 runs (16 atoms, 5×5×5 k-mesh, spin-polarised, light settings): 12 to 20 s each on 16 vCPUs (Intel Xeon), summing to 45 s.", "r²SCAN relaxation (16 atoms, 147 k-points, 5 steps): 9 s on 16 vCPUs (AMD EPYC).", "r²SCAN single point with band energies (16 atoms, 200 k-points, bands at 90 k-points): 7 s on 16 vCPUs (AMD EPYC).", "r²SCAN single point with density of states (16 atoms, 75 k-points, 600-point k-mesh for the density of states): 5 s on 16 vCPUs (AMD EPYC).", "r²SCAN+SOC single point with density of states (16 atoms, 75 k-points, 600-point k-mesh for the density of states): 39 s on 16 vCPUs (Intel Xeon).", "Together these used 40 vCPU-minutes."]}}